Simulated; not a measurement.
{"molecule": "OPh", "what": "The cross section and rate for the ionisation of phenoxyl radical by electrons, with its polarisability, in the gas", "formula": "C6H5O", "smiles": "[O]c1ccccc1", "about": "Each species is calculated as one molecule in vacuum, in its lowest form found. Molecules are chosen to fill series, and some have never been made.", "method": {"structure": "The lowest form found of the neutral, a doublet, from starts that the learned potential OrbMol-v2 proposed. It was relaxed in ωB97X-D3(BJ), in PySCF.", "cross_section": "The binary-encounter-Bethe (BEB) model of Kim and Rudd (Phys. Rev. A 50, 3954), a formula with no fitted constant, on the binding and kinetic energies of Hartree–Fock orbitals from PySCF 2.15.1. Those are in def2-TZVP. The level with the largest share (92%) of the orbital that ωB97X-D3(BJ)'s ion lacks is moved to ωB97M-V's vertical ionisation energy, as is any that lies above that, and the others keep Hartree–Fock's energies, which are often too deep. The rates depend strongly on those levels, so they're rougher than the peak. It's the total over all the ions that a collision gives, but leaves out excitation followed by autoionisation. Orbitals of like energies are listed together.", "on_G₀W₀'s_levels": "The same sum, on ωB97X-D3(BJ)'s orbitals in that basis, with their binding energies from PySCF's G₀W₀ (density-fitted, by analytic continuation), and with no level moved. Each estimates a band of the photoelectron spectrum, without spin–orbit coupling, though beyond about 20 eV a real band often breaks up into satellites. Levels that DFT puts deeper than 40 eV only keep DFT's energies, and are marked so. A level's make-up is Löwdin's, in the free atoms' orbitals. Each spin has levels of its own, which only roughly stand for the ion's multiplets.", "dipole_and_polarisability": "ωB97M-V without its VV10 term, in PySCF, with all electrons in x2c-TZVPPall and diffuse functions. The polarisability is the electronic part alone, from the dipole in small static fields."}, "checks_against_measurements": ["On 13 measured peak cross sections of main-group molecules (etchants, CO2 and halides of Si, Ga, Ge and Sn), BEB on Hartree–Fock's levels is off by a mean of 1.54 Å² (20.6%), and it misses the limits that were set beforehand (20% in values, 50% in their differences, and 85% of those with the right sign). Its mean signed error is -9.8%, and its largest is 3.71 Å². Its differences between related molecules are 38% off, and 10 of the 11 that are clearly not zero have the right sign. On those 13, BEB on G₀W₀'s levels is off by 22.7%, and misses the limits too. On 7 more (alcohols, oxides of nitrogen and C2H2), which are too few to judge, the two are off by 12.5% and 20.6%, or 16.1% and 19.5% with a rough value for SiMe4.", "The rates, and the cross sections away from the peak, aren't checked.", "On 240 measured photoelectron bands up to 20 eV, of 50 small closed-shell molecules with no metal (matched in order), G₀W₀ is off by a mean of 0.24 eV (1.6%) and at most 1.0 eV, which passes the limit of 3% that was set beforehand. On 58 measured first bands of closed shells, many with heavy atoms, G₀W₀ is off by a mean of 0.15 eV (1.3%) and at most 0.5 eV, which passes the limit of 3% that was set beforehand. Radicals' aren't checked.", "On 16 measured polarisabilities (of hydrides, halides, three metallocenes and OsO4), ωB97M-V is off by a mean of 0.31 Å³ (3.6%), which passes the limit of 6% that was set beforehand, as do its trends. It had no case like this one, so this counts as unchecked."], "doubts": ["Some of these results are doubtful; see the notes after them."], "vertical_ionisation_energy_eV": {"ωB97M-V": 8.69, "PBE0-D3(BJ)": 8.81, "r²SCAN-D4": 8.84, "B2GP-PLYP-D3(BJ)": 8.46, "CCSD(T)": 8.6}, "Hartree–Fock_orbitals_[binding_eV,kinetic_eV,electrons]": [[9.9, 34.3, 1, "moved to the ionisation energy"], [10.4, 29.5, 1], [10.8, 29.8, 1], [11.6, 32.6, 1], [11.7, 58.1, 1], [12.3, 55.1, 1], [14.0, 31.0, 1], [14.4, 27.5, 1], [14.6, 42.1, 4], [16.4, 45.1, 1], [16.5, 32.2, 2], [16.7, 39.7, 1], [17.3, 53.3, 1], [18.0, 43.2, 3], [18.3, 50.7, 1], [19.4, 31.8, 2], [22.2, 44.3, 2], [22.9, 38.4, 2], [26.4, 46.6, 1], [27.5, 44.8, 1], [28.3, 42.8, 2], [31.4, 40.7, 2], [36.8, 68.4, 1], [38.7, 74.8, 1], [306.3, 435.8, 12], [559.8, 794.5, 2]], "BEB_cross_section_Å²": {"10 eV": 0.117, "12 eV": 0.498, "15 eV": 1.48, "20 eV": 3.79, "30 eV": 7.8, "50 eV": 11.6, "70 eV": 12.6, "100 eV": 12.5, "200 eV": 10.2, "500 eV": 6.12, "1000 eV": 3.75}, "its_peak": {"eV": 82, "Å²": 12.7}, "BEB_rate_coefficient_for_Maxwellian_electrons_m³_per_s": {"kT = 2 eV": {"value": 2.8e-16, "with_the_methods'_highest_and_lowest_ionisation_energies": [2.7e-16, 3e-16]}, "kT = 3 eV": {"value": 2.2e-15, "with_the_methods'_highest_and_lowest_ionisation_energies": [2.1e-15, 2.3e-15]}, "kT = 5 eV": {"value": 1.4e-14, "with_the_methods'_highest_and_lowest_ionisation_energies": [1.4e-14, 1.5e-14]}, "kT = 10 eV": {"value": 7.9e-14, "with_the_methods'_highest_and_lowest_ionisation_energies": [7.8e-14, 7.9e-14]}}, "on_G₀W₀'s_levels": {"G₀W₀_levels_[binding_eV,kinetic_eV,electrons,make-up]": [[8.8, 41.5, 1, "76% C 2p, 22% O 2p"], [9.8, 63.0, 1, "75% O 2p"], [10.0, 30.2, 1, "98% C 2p"], [10.2, 63.2, 1, "73% O 2p"], [10.4, 30.5, 1, "98% C 2p"], [11.4, 36.7, 1, "71% C 2p, 27% O 2p"], [12.5, 39.6, 1, "65% C 2p, 32% O 2p"], [13.2, 40.5, 2, "60% C 2p, 26% H 1s"], [13.5, 44.0, 2, "63% C 2p, 21% H 1s"], [13.7, 30.8, 1, "78% C 2p"], [14.5, 36.8, 1, "65% C 2p, 31% O 2p"], [14.8, 51.2, 2, "42% C 2p, 36% O 2p"], [15.3, 33.1, 2, "73% C 2p, 24% H 1s"], [16.2, 41.9, 4, "60% C 2p"], [17.7, 30.9, 2, "57% C 2p, 26% H 1s"], [19.8, 42.9, 2, "52% C 2p, 25% C 2s"], [20.4, 39.2, 2, "51% C 2p, 29% C 2s"], [23.4, 46.4, 2, "49% C 2s, 34% C 2p"], [24.5, 43.6, 2, "60% C 2s, 27% C 2p"], [26.9, 41.7, 2, "64% C 2s, 22% C 2p"], [31.1, 69.6, 1, "52% O 2s, 24% C 2s"], [31.7, 71.8, 1, "56% O 2s, 21% C 2s"], [280.5, 435.4, 12, "99% C 1s", "DFT's"], [522.6, 793.8, 2, "100% O 1s", "DFT's"]], "BEB_cross_section_Å²": {"10 eV": 0.102, "12 eV": 0.688, "15 eV": 1.98, "20 eV": 4.92, "30 eV": 9.56, "50 eV": 13.6, "70 eV": 14.6, "100 eV": 14.4, "200 eV": 11.6, "500 eV": 6.91, "1000 eV": 4.21}, "its_peak": {"eV": 78, "Å²": 14.7}, "BEB_rate_coefficient_for_Maxwellian_electrons_m³_per_s": {"kT = 2 eV": 3.7e-16, "kT = 3 eV": 2.8e-15, "kT = 5 eV": 1.8e-14, "kT = 10 eV": 9.7e-14}, "agreement": "Its first level, at 8.77 eV, is 1% above ωB97M-V's vertical ionisation energy. Its peak is 16% above that on Hartree–Fock's levels, and its rate at kT = 3 eV is 30% above theirs."}, "in_ωB97M-V": {"dipole_moment_D": 3.96, "mean_polarisability_Å³": 11.1}, "atoms_in_ωB97X-D3(BJ)_Å": "O 0.000 0.000 0.000; C 0.979 -0.770 -0.013; C 0.808 -2.210 -0.042; C 1.894 -3.045 -0.057; C 3.195 -2.514 -0.044; C 3.405 -1.125 -0.016; C 2.339 -0.266 0.000; H -0.209 -2.585 -0.052; H 1.757 -4.120 -0.079; H 4.047 -3.185 -0.056; H 4.419 -0.739 -0.006; H 2.465 0.811 0.021", "notes_on_the_results": {"doubts": ["In the reference determinant of B2GP-PLYP-D3(BJ), OPh is a mixture of spins (⟨S²⟩ is 0.97, against 0.75 for a pure doublet), which makes B2GP-PLYP-D3(BJ) less sure."]}, "run_times": ["ωB97X-D3(BJ) relaxations of a neutral species, with its vibrations, and its single points in four functionals and with spin–orbit coupling, and its ions at that structure, its Hartree–Fock orbitals and its dipole in small fields, in PySCF (12 atoms): 668 s on 8 vCPUs (AMD EPYC).", "ωB97X-D3(BJ) single points of a neutral and its cation, with the neutral's Hartree–Fock orbitals and G0W0 levels, in PySCF (12 atoms): 86 s on 4 vCPUs (AMD EPYC)."]}